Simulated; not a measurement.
{"material": "amorphous Ti₀.₇Sc₀.₃O₁.₁₃N₀.₄₈ on GaN", "family": "amorphous insulators on GaN and silicon carbide", "design": {"channel": "GaN", "host": "Ti", "guest": "Sc", "share": 0.3, "nitrogen": 0.3}, "what": "one cell of amorphous Ti₀.₇Sc₀.₃O₁.₁₃N₀.₄₈", "formula": "Sc12Ti29N20O46", "method": "Quenched from the melt with the learned potential PET-MAD, which also gave the vibrations, and relaxed with its cell in r²SCAN (our DFT code). The gap with vibrations is from one snapshot, so its difference from the gap at rest is noisy. A gap is at Γ. It passes over one filled level for every 20 anions, and up to as many empty ones that are spread over fewer than ten atoms. The optical permittivity is from r²SCAN in VASP.", "check_against_measurements": {"summary": "Barriers for holes were compared with 18 photoemission values from three groups, mostly of simple oxides on GaN. A change of insulator within one group's values was 0.63 eV off, against 1.03 eV for predicting no change, but among the metal oxides alone it was hardly better than predicting no change. Barriers for electrons failed the same check (1.6 eV off, no better than no change), and oxynitrides, the interface's own dipole and the other properties are unchecked.", "properties": {"barrier for holes": {"bar": "missed, with an error in a change of 0.63 eV, where 0.5 was allowed and predicting no change gives 1.03", "least_change_taken_as_resolved": "0.65 eV"}}, "failed": {"barrier for electrons": "an error in a change of 1.63 eV, against a bar of 0.50 and 1.60 for predicting no change"}}, "known_limit": "Against 12 measured cases on GaN and SiC, ten of this method's conduction edges were within about 0.8 eV, as often high as low. MgO's was about 3 eV too low, and that of an oxide of Al and Ti 1.5 eV too high. So a change in the barrier for electrons between insulators was no better than predicting none.", "caveats": ["By our own rule, a cell is partly crystallised if its cations' strongest Bragg peak is over half a perfect crystal's. Glassy ones have 0.15 to 0.4 of it, and some lie between.", "The hybrid's gaps of these glasses can miss those of real films by about 2 eV either way. Silica's is 9.9 eV against a measured 8.9 (Afanas'ev and Stesmans, 2000), and MgO's barriers on GaN are 2.3 eV for holes and 0.1 for electrons, against a measured 1.2 and 2.8 (Supardan and colleagues, 2019)."], "quench_ps": 13.8, "partly_crystallised": false, "gap_ev": {"r2scan": 2.393, "hse06": 3.324, "dielectric_dependent_pbe0": 3.523, "dielectric_dependent_pbe0_with_vibrations": 3.407}, "cations": {"Sc": {"anions_around": 6.333, "median_bond_angstrom": 2.174}, "Ti": {"anions_around": 5.345, "median_bond_angstrom": 1.967}}, "largest_force_left_ev_angstrom": 0.02, "structure_from_learned_potential": {"lattice_angstrom": [[11.09, 0.0, 0.0], [0.0, 11.09, 0.0], [0.0, 0.0, 11.09]], "sites_fractional": [["O", 0.3589, 0.1635, 0.3133], ["Ti", 0.7024, 0.1425, 0.4307], ["O", 0.6229, 0.3597, 0.1382], ["O", 0.2775, 0.1188, 0.0789], ["Sc", 0.9154, 0.2463, 0.7303], ["Sc", 0.0982, 0.0564, 0.7861], ["Sc", 0.9864, 0.8071, 0.6327], ["Ti", 0.4925, 0.1617, 0.5993], ["Ti", 0.9239, 0.749, 0.9081], ["Ti", 0.6052, 0.1422, 0.8692], ["N", 0.8965, 0.6687, 0.3291], ["N", 0.3223, 0.7738, 0.6283], ["O", 0.8196, 0.6197, 0.8628], ["O", 0.338, 0.7052, 0.1999], ["O", 0.7418, 0.2073, 0.9354], ["O", 0.2677, 0.0617, 0.84], ["O", 0.1099, 0.2856, 0.1265], ["Ti", 0.0767, 0.8911, 0.0578], ["O", 0.0205, 0.68, 0.7678], ["O", 0.3212, 0.4259, 0.2003], ["O", 0.9714, 0.4237, 0.7718], ["O", 0.5592, 0.2338, 0.4649], ["O", 0.3481, 0.2798, 0.5679], ["Ti", 0.3874, 0.7657, 0.0175], ["O", 0.7941, 0.8338, 0.9702], ["N", 0.3784, 0.0462, 0.5568], ["O", 0.0557, 0.1887, 0.6431], ["O", 0.4619, 0.8463, 0.3792], ["N", 0.0181, 0.0633, 0.0782], ["N", 0.9975, 0.4414, 0.2649], ["N", 0.7372, 0.447, 0.3817], ["O", 0.8915, 0.4046, 0.0041], ["Ti", 0.6962, 0.6721, 0.6239], ["Ti", 0.7371, 0.9713, 0.6838], ["Ti", 0.8185, 0.4624, 0.8602], ["Ti", 0.7971, 0.422, 0.5404], ["O", 0.1212, 0.9251, 0.6675], ["N", 0.6407, 0.459, 0.8857], ["O", 0.1584, 0.0569, 0.4714], ["Ti", 0.6981, 0.2038, 0.1126], ["O", 0.4495, 0.4199, 0.396], ["Ti", 0.2879, 0.1641, 0.4559], ["Ti", 0.0843, 0.935, 0.367], ["O", 0.5098, 0.1001, 0.9937], ["N", 0.052, 0.6598, 0.5355], ["O", 0.6284, 0.4853, 0.5838], ["O", 0.4365, 0.4789, 0.7067], ["Ti", 0.3401, 0.869, 0.2594], ["Sc", 0.8207, 0.4307, 0.2103], ["N", 0.5326, 0.2357, 0.7482], ["Ti", 0.142, 0.1196, 0.1731], ["Ti", 0.595, 0.5289, 0.4154], ["Sc", 0.6135, 0.9025, 0.0081], ["N", 0.6667, 0.9874, 0.8345], ["O", 0.7624, 0.3522, 0.7094], ["Ti", 0.2565, 0.9231, 0.5685], ["Ti", 0.348, 0.0209, 0.9718], ["O", 0.9643, 0.8841, 0.4648], ["Ti", 0.3526, 0.4509, 0.5658], ["O", 0.2412, 0.8699, 0.0156], ["O", 0.8725, 0.0522, 0.7294], ["Ti", 0.0451, 0.5444, 0.6696], ["Ti", 0.8653, 0.7223, 0.1807], ["O", 0.8276, 0.2346, 0.4983], ["N", 0.0085, 0.9065, 0.8979], ["N", 0.7907, 0.8199, 0.6276], ["Ti", 0.2197, 0.6679, 0.5014], ["Sc", 0.7983, 0.8192, 0.4166], ["O", 0.7772, 0.0059, 0.3799], ["O", 0.9826, 0.183, 0.8876], ["Sc", 0.492, 0.2827, 0.2845], ["O", 0.3562, 0.6508, 0.9003], ["N", 0.1902, 0.5493, 0.3609], ["O", 0.017, 0.1018, 0.3146], ["Ti", 0.5911, 0.3993, 0.7422], ["Sc", 0.8513, 0.0201, 0.9257], ["Ti", 0.4727, 0.7521, 0.5245], ["Sc", 0.0169, 0.218, 0.4693], ["Sc", 0.5651, 0.7607, 0.2437], ["Ti", 0.9673, 0.2602, 0.0413], ["N", 0.2231, 0.5346, 0.6372], ["N", 0.4005, 0.6104, 0.4732], ["N", 0.5395, 0.703, 0.6866], ["Ti", 0.3839, 0.6484, 0.738], ["Sc", 0.8723, 0.0328, 0.2172], ["O", 0.8364, 0.5682, 0.6162], ["N", 0.4578, 0.9001, 0.1496], ["Ti", 0.0061, 0.5535, 0.3954], ["N", 0.8493, 0.235, 0.1677], ["N", 0.2135, 0.833, 0.4229], ["O", 0.6346, 0.1638, 0.2686], ["O", 0.0008, 0.724, 0.0523], ["Sc", 0.6102, 0.5354, 0.0584], ["O", 0.7401, 0.0307, 0.0852], ["O", 0.7694, 0.5865, 0.1244], ["O", 0.5549, 0.7142, 0.0529], ["O", 0.1915, 0.9581, 0.2237], ["Ti", 0.156, 0.3971, 0.2648], ["O", 0.7348, 0.8191, 0.232], ["O", 0.5381, 0.5777, 0.2527], ["Ti", 0.356, 0.5551, 0.2944], ["O", 0.6429, 0.0593, 0.5741], ["O", 0.4486, 0.8794, 0.9162], ["O", 0.1676, 0.2873, 0.391], ["O", 0.976, 0.422, 0.5169], ["O", 0.9737, 0.8764, 0.217], ["N", 0.6439, 0.6992, 0.4591]]}, "structure_after_r2scan": {"lattice_angstrom": [[11.071, -0.094, -0.072], [-0.094, 11.046, -0.064], [-0.072, -0.064, 11.122]], "sites_fractional": [["O", 0.3712, 0.1573, 0.3169], ["Ti", 0.7087, 0.1384, 0.4356], ["O", 0.6215, 0.3545, 0.1425], ["O", 0.2746, 0.1182, 0.0892], ["Sc", 0.9157, 0.2475, 0.7253], ["Sc", 0.102, 0.0639, 0.7889], ["Sc", 0.9911, 0.8104, 0.6365], ["Ti", 0.4971, 0.1612, 0.5986], ["Ti", 0.9234, 0.7499, 0.9031], ["Ti", 0.6045, 0.1429, 0.8705], ["N", 0.8969, 0.6639, 0.3254], ["N", 0.3244, 0.7725, 0.6269], ["O", 0.8146, 0.6208, 0.8489], ["O", 0.3361, 0.7076, 0.1951], ["O", 0.7454, 0.2049, 0.9388], ["O", 0.2694, 0.0686, 0.8503], ["O", 0.1056, 0.2857, 0.1247], ["Ti", 0.0753, 0.8908, 0.0581], ["O", 0.0211, 0.6804, 0.7656], ["O", 0.3118, 0.436, 0.1917], ["O", 0.9702, 0.4266, 0.7727], ["O", 0.5711, 0.2371, 0.4697], ["O", 0.3568, 0.2781, 0.565], ["Ti", 0.3818, 0.7667, 0.0156], ["O", 0.7922, 0.8332, 0.9642], ["N", 0.3802, 0.0442, 0.5571], ["O", 0.0587, 0.1919, 0.6429], ["O", 0.4624, 0.8437, 0.3768], ["N", 0.0103, 0.0615, 0.078], ["N", 0.9927, 0.4313, 0.2749], ["N", 0.7305, 0.444, 0.3812], ["O", 0.8944, 0.41, 0.005], ["Ti", 0.6976, 0.6719, 0.6252], ["Ti", 0.7342, 0.9695, 0.685], ["Ti", 0.8184, 0.4636, 0.8616], ["Ti", 0.7935, 0.4221, 0.5394], ["O", 0.1257, 0.9315, 0.67], ["N", 0.6387, 0.4557, 0.8897], ["O", 0.1606, 0.0565, 0.4699], ["Ti", 0.6969, 0.1994, 0.1126], ["O", 0.4466, 0.4181, 0.3906], ["Ti", 0.2922, 0.1622, 0.4533], ["Ti", 0.0844, 0.9323, 0.3658], ["O", 0.5102, 0.1105, 0.9975], ["N", 0.0551, 0.662, 0.5358], ["O", 0.6293, 0.4871, 0.5843], ["O", 0.4366, 0.4799, 0.7059], ["Ti", 0.3397, 0.8735, 0.2565], ["Sc", 0.8168, 0.4297, 0.2111], ["N", 0.5337, 0.2344, 0.7481], ["Ti", 0.1333, 0.1217, 0.1748], ["Ti", 0.5897, 0.5285, 0.4162], ["Sc", 0.6158, 0.8959, 0.0026], ["N", 0.6617, 0.9871, 0.8346], ["O", 0.761, 0.3574, 0.7128], ["Ti", 0.2574, 0.9232, 0.5694], ["Ti", 0.3505, 0.0272, 0.9812], ["O", 0.9679, 0.8792, 0.4662], ["Ti", 0.352, 0.45, 0.5636], ["O", 0.2373, 0.8679, 0.0172], ["O", 0.8687, 0.0547, 0.7305], ["Ti", 0.0444, 0.5423, 0.6668], ["Ti", 0.8641, 0.7208, 0.1794], ["O", 0.8331, 0.2344, 0.5061], ["N", 0.0079, 0.9066, 0.8944], ["N", 0.7946, 0.8193, 0.6317], ["Ti", 0.2191, 0.6672, 0.499], ["Sc", 0.8014, 0.8156, 0.4188], ["O", 0.7834, 0.0016, 0.3869], ["O", 0.9849, 0.1867, 0.8843], ["Sc", 0.5065, 0.2762, 0.2933], ["O", 0.3555, 0.6509, 0.8976], ["N", 0.1868, 0.5532, 0.3577], ["O", 0.014, 0.102, 0.3154], ["Ti", 0.5899, 0.3999, 0.7432], ["Sc", 0.8517, 0.0191, 0.9258], ["Ti", 0.4743, 0.7538, 0.5237], ["Sc", 0.0217, 0.2219, 0.4686], ["Sc", 0.5638, 0.7644, 0.2432], ["Ti", 0.963, 0.2628, 0.0371], ["N", 0.2206, 0.5283, 0.6307], ["N", 0.4026, 0.6085, 0.4733], ["N", 0.542, 0.7062, 0.6875], ["Ti", 0.3876, 0.6493, 0.7369], ["Sc", 0.8672, 0.0286, 0.2189], ["O", 0.8411, 0.5715, 0.6018], ["N", 0.4565, 0.9062, 0.1503], ["Ti", 0.0032, 0.5525, 0.398], ["N", 0.8485, 0.2353, 0.1643], ["N", 0.2143, 0.8337, 0.4216], ["O", 0.6456, 0.1571, 0.2743], ["O", 0.9965, 0.7243, 0.0491], ["Sc", 0.6025, 0.5331, 0.0619], ["O", 0.737, 0.026, 0.0846], ["O", 0.7652, 0.5838, 0.1212], ["O", 0.5512, 0.7143, 0.0532], ["O", 0.1856, 0.9569, 0.222], ["Ti", 0.1535, 0.3986, 0.2641], ["O", 0.7367, 0.8177, 0.2338], ["O", 0.5356, 0.5808, 0.2527], ["Ti", 0.3535, 0.5588, 0.2885], ["O", 0.6416, 0.0548, 0.5731], ["O", 0.4449, 0.8833, 0.9192], ["O", 0.1744, 0.2857, 0.3856], ["O", 0.9789, 0.4214, 0.5221], ["O", 0.9709, 0.8745, 0.2168], ["N", 0.6437, 0.6999, 0.4622]]}, "run_times": ["r²SCAN and HSE06 on the channel's crystal in our DFT code (4 atoms): 11 s on 16 vCPUs (Intel Xeon).", "melt, quench and vibrations of the glass with PET-MAD, 6 runs (107 atoms): 2,523 to 2,847 s each on 4 vCPUs (AMD EPYC).", "r²SCAN relaxation of the glass in our DFT code, 6 runs (107 atoms): 175 to 436 s each on 16 vCPUs (AMD EPYC).", "levels of the glass in our DFT code, once with HSE06 and twice with dielectric-dependent PBE0, 6 runs (107 atoms): 275 to 639 s each on 16 vCPUs (AMD EPYC, Intel Xeon).", "melt and quench of the insulator on the channel with PET-MAD, 10 runs (288 atoms): 622 to 2,831 s each on 16 vCPUs (AMD EPYC, Intel Xeon).", "r²SCAN relaxation of the stack in our DFT code, 10 runs (378 atoms): 328 to 604 s each on 16 vCPUs (AMD EPYC)."]}